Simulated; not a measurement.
{"material": "amorphous SiO₂/largely crystalline HfO₂ with an oxide layer of 75% Ac and 25% Y", "family": "dipole layers between amorphous silica and largely crystalline hafnia", "design": {"dopant": "Y", "codopant": "Ac", "share": 75}, "added_cations_1e14_per_cm2": {"Ac": 5.44, "Y": 1.81}, "method": "Learned potentials made this structure. NEP89 quenched the two films, and PET-MAD relaxed them, and then, with every mass set to 25 u, melted the middle of the stack at 5000 K, held it at 3200 K for 4.5 ps, cooled it to 1400 K in 9 ps and then to 100 K, and relaxed it. r²SCAN at 500 eV (PAW, Γ point, dipole correction) then relaxed it for up to 12 steps, towards 0.12 eV/Å. Atoms tagged 0 stayed where the potentials put them, and those tagged 2 moved as one body. The undoped stacks' and crystalline oxides' values were calculated beforehand in the DFT code, with the same PAW files. A threshold shift is the vacuum step of a blank, which is the same stack with a layer of HfO₂, less this stack's.", "check_against_measurements": "This method missed its check: for six elements, differences between mean shifts were 0.32 V off, where 0.25 was allowed and predicting no change gives 0.44. That supports a large change's direction, and not its size. The other quantities are unchecked. No measured shift was compared for Ac. Measured with Y alone, in other stacks: −0.14 V for 0.1 nm of its oxide, and −0.22 V for 0.7 nm (Zheng et al., IEEE Transactions on Electron Devices, 2022).", "limits": "There is no silicon channel, gate metal or fixed charge, and the layer was put at the interface by hand. The potentials have no explicit long-range electrostatics. PET-MAD's energies favour large dipoles more than r²SCAN's do, so it probably exaggerates differences between layers. The slab's free faces can set its gap. The melt's height is fixed by an assumed volume for each oxide, which the added thickness mostly repeats.", "note": "This is one small glass. Its step scatters from glass to glass by 0.6 to 1.2 V, depending on the layer, so only the mean of many is a prediction. A state's shares are as the DFT code divides it among the atoms, and another division would give other shares.", "zero_of_the_shifts": "The blank only adds HfO₂ to HfO₂, which should shift nothing, yet its vacuum step lies 0.26 ± 0.05 V from that of the stack with no layer, for an unknown cause. So the zero of these shifts is unsure by about that much, and those from the blank were mostly more negative than the measured ones.", "threshold_shift_of_all_cells_V": {"mean": -0.555, "standard_error": 0.07, "cells": 128, "mean_from_the_stack_with_no_layer": -0.291}, "r2SCAN": {"vacuum_step_hafnia_less_silica_eV": -0.171, "slab_gap_eV": 3.56, "highest_filled_state_shares": {"O": 0.9, "Si": 0.01, "Hf": 0.01, "Y": 0.01, "Ac": 0.07}, "lowest_empty_state_shares": {"O": 0.61, "Si": 0.37, "Hf": 0.0, "Y": 0.0, "Ac": 0.02}, "threshold_shift_V": -0.625, "largest_force_left_eV_per_angstrom": 0.188, "dopants": {"Ac": {"effective_coordination_number": 5.22, "oxygen_bond_angstrom": 2.51, "share_of_its_oxygens_on_Si": 0.54, "share_of_its_oxygens_on_Hf": 0.42}, "Y": {"effective_coordination_number": 5.95, "oxygen_bond_angstrom": 2.293, "share_of_its_oxygens_on_Si": 0.36, "share_of_its_oxygens_on_Hf": 0.64}}, "Si_O_Si_bridges": 40, "oxygens_on_one_Si": 15, "O_O_bonds": 0}, "structure_from_the_learned_potentials": {"cell_angstrom": [10.5, 10.5, 30.0], "elements": "O Si O O Si O O O Si O O O Si Si O O Si O O Si Si Si O O O O O O O Si Si O O Si O Si Si O Si O O O O O O O Si O O Si O Si O Si O Si O O O Si O O O Si O O Si Si O O O O O O Hf O O Hf O Hf O Hf O O Hf O O O O O O Hf O O Hf Hf O O Hf O Hf O O O O O O Hf Hf Hf O Hf O Hf Hf O Hf O O O O Hf O O O Hf Hf O O Hf O O O Hf O O Hf O O O Hf O O O O O O O O O O Y Ac O Y Ac O O O O Ac Ac Ac Ac", "tags": "11101001111001111000000001101101110011010000100011111010011010010000101122212222121121212211212111112211211111222112112211221221122212111222122111111111111111111111", "positions_angstrom": [[1.697, 7.386, 14.846], [4.667, 9.259, 16.259], [6.047, 6.238, 9.391], [5.727, 4.44, 7.578], [2.86, 8.102, 11.116], [9.86, 3.636, 6.178], [4.069, 10.345, 7.917], [8.4, 3.482, 12.662], [0.561, 1.751, 12.169], [6.823, 3.762, 9.898], [2.758, 4.504, 12.949], [3.89, 1.062, 5.574], [5.192, 7.603, 6.362], [7.291, 2.398, 12.951], [1.174, 5.073, 10.607], [3.294, 5.699, 9.336], [1.719, 6.133, 9.514], [2.062, 2.992, 5.927], [9.553, 6.292, 6.336], [6.739, 4.906, 8.736], [4.602, 10.347, 6.372], [10.162, 10.208, 6.804], [0.714, 2.523, 8.115], [4.682, 3.587, 5.49], [3.867, 2.398, 7.833], [7.769, 1.33, 14.158], [2.117, 1.404, 12.581], [0.279, 1.008, 6.007], [8.698, 2.003, 9.337], [8.246, 8.418, 9.519], [3.622, 2.554, 6.213], [1.668, 7.644, 10.113], [4.541, 0.622, 12.569], [8.99, 0.204, 14.109], [6.201, 0.14, 6.539], [4.479, 6.776, 9.206], [0.515, 6.311, 14.592], [0.464, 1.416, 10.582], [4.22, 1.172, 8.859], [3.341, 1.199, 10.188], [7.399, 4.626, 5.602], [4.439, 8.884, 5.664], [8.222, 4.952, 8.049], [5.248, 6.187, 5.568], [5.848, 1.384, 9.271], [1.017, 6.368, 8.044], [5.783, 4.693, 5.986], [9.318, 7.638, 8.672], [0.73, 5.0, 15.53], [1.332, 4.708, 12.229], [2.589, 9.623, 11.504], [3.228, 0.581, 11.698], [10.098, 0.794, 13.042], [8.778, 4.847, 6.503], [6.231, 9.634, 16.539], [7.301, 9.563, 7.042], [8.658, 9.953, 6.263], [0.489, 3.321, 12.4], [3.02, 7.147, 12.331], [10.303, 7.266, 7.428], [7.153, 1.546, 11.503], [10.142, 0.188, 8.358], [4.367, 7.405, 7.733], [7.156, 2.145, 9.966], [7.586, 9.566, 8.644], [0.325, 8.695, 6.774], [10.347, 1.604, 9.126], [0.586, 2.57, 6.499], [0.42, 5.813, 13.012], [6.732, 8.081, 6.64], [8.209, 9.345, 13.719], [4.304, 8.004, 10.269], [8.764, 9.655, 22.495], [5.264, 6.932, 22.695], [1.765, 8.407, 24.08], [2.054, 7.864, 19.417], [3.506, 2.011, 24.504], [0.011, 0.57, 22.974], [5.257, 4.403, 22.498], [0.011, 5.819, 22.981], [6.617, 6.742, 17.282], [5.266, 8.406, 24.085], [3.418, 5.576, 20.698], [0.154, 7.802, 17.329], [7.012, 0.568, 22.982], [10.382, 8.385, 20.524], [7.01, 2.008, 24.509], [10.273, 3.055, 20.387], [0.014, 9.702, 24.447], [1.762, 6.932, 22.692], [8.887, 0.346, 18.74], [8.686, 4.269, 20.396], [1.761, 1.683, 22.688], [9.671, 10.391, 15.553], [8.758, 3.155, 24.085], [1.644, 9.577, 20.391], [3.73, 2.995, 20.167], [1.504, 0.147, 18.609], [5.886, 4.86, 16.667], [5.147, 5.311, 18.738], [1.758, 3.154, 24.082], [7.017, 9.702, 24.458], [2.374, 2.616, 16.335], [9.52, 6.889, 14.767], [3.514, 7.262, 24.504], [5.355, 2.902, 17.093], [4.351, 5.048, 15.492], [5.305, 4.111, 20.382], [0.015, 1.542, 19.065], [3.572, 6.794, 18.746], [0.01, 2.007, 24.505], [3.512, 5.819, 22.979], [8.763, 6.933, 22.694], [1.816, 4.226, 20.334], [1.02, 3.802, 17.068], [8.761, 1.685, 22.692], [10.444, 6.957, 19.122], [7.017, 8.426, 20.664], [3.516, 9.704, 24.456], [0.015, 7.26, 24.509], [7.062, 3.224, 19.769], [8.67, 9.575, 20.361], [5.269, 9.653, 22.499], [5.262, 1.681, 22.695], [6.952, 5.584, 20.866], [8.765, 8.406, 24.082], [7.011, 5.818, 22.983], [0.165, 5.566, 20.801], [5.397, 0.536, 18.801], [3.511, 0.569, 22.978], [7.002, 4.45, 24.459], [1.768, 9.654, 22.495], [3.473, 10.454, 20.77], [5.258, 3.156, 24.084], [7.082, 0.398, 20.912], [0.036, 0.372, 20.841], [5.424, 9.81, 20.371], [8.752, 4.405, 22.501], [7.016, 7.258, 24.51], [1.758, 4.403, 22.498], [6.919, 6.927, 19.288], [0.004, 4.45, 24.455], [3.507, 4.454, 24.456], [4.516, 8.856, 14.688], [1.632, 5.36, 18.505], [8.532, 8.117, 18.783], [8.793, 5.627, 18.94], [3.841, 7.969, 17.026], [1.689, 2.803, 18.828], [5.956, 6.955, 13.325], [4.968, 7.938, 19.502], [3.87, 6.753, 14.205], [1.435, 9.393, 16.256], [9.912, 2.668, 17.456], [3.567, 1.664, 18.188], [6.109, 9.172, 12.636], [5.928, 3.066, 13.445], [7.863, 8.172, 10.976], [7.377, 4.718, 15.485], [3.684, 0.045, 16.54], [3.802, 2.812, 14.314], [7.162, 1.396, 17.381], [8.298, 8.184, 16.296], [7.901, 5.582, 13.364]]}, "structure_after_r2SCAN": {"cell_angstrom": [10.5, 10.5, 30.0], "elements": "O Si O O Si O O O Si O O O Si Si O O Si O O Si Si Si O O O O O O O Si Si O O Si O Si Si O Si O O O O O O O Si O O Si O Si O Si O Si O O O Si O O O Si O O Si Si O O O O O O Hf O O Hf O Hf O Hf O O Hf O O O O O O Hf O O Hf Hf O O Hf O Hf O O O O O O Hf Hf Hf O Hf O Hf Hf O Hf O O O O Hf O O O Hf Hf O O Hf O O O Hf O O Hf O O O Hf O O O O O O O O O O Y Ac O Y Ac O O O O Ac Ac Ac Ac", "tags": "11101001111001111000000001101101110011010000100011111010011010010000101122212222121121212211212111112211211111222112112211221221122212111222122111111111111111111111", "positions_angstrom": [[1.52, 7.852, 14.598], [4.674, 9.578, 16.146], [6.046, 6.232, 9.372], [5.727, 4.44, 7.578], [2.978, 8.119, 11.179], [9.86, 3.636, 6.178], [4.069, 10.345, 7.917], [8.407, 3.663, 12.445], [0.578, 1.85, 12.137], [6.795, 3.74, 9.847], [2.769, 4.522, 12.629], [3.89, 1.062, 5.574], [5.192, 7.603, 6.362], [7.306, 2.576, 12.769], [1.063, 5.078, 10.5], [3.289, 5.707, 9.33], [1.72, 6.16, 9.519], [2.062, 2.992, 5.927], [9.553, 6.292, 6.336], [6.739, 4.906, 8.736], [4.602, 10.347, 6.372], [10.162, 10.208, 6.804], [0.714, 2.523, 8.115], [4.682, 3.587, 5.49], [3.867, 2.398, 7.833], [7.728, 1.549, 14.021], [2.11, 1.45, 12.566], [0.279, 1.008, 6.007], [8.695, 2.003, 9.274], [8.263, 8.436, 9.542], [3.622, 2.554, 6.213], [1.746, 7.631, 10.219], [4.594, 0.873, 12.517], [8.967, 0.458, 14.067], [6.201, 0.14, 6.539], [4.479, 6.776, 9.206], [0.549, 6.56, 14.439], [0.476, 1.459, 10.567], [4.22, 1.172, 8.859], [3.323, 1.224, 10.165], [7.399, 4.626, 5.602], [4.439, 8.884, 5.664], [8.222, 4.952, 8.049], [5.248, 6.187, 5.568], [5.852, 1.368, 9.217], [1.017, 6.368, 8.044], [5.783, 4.693, 5.986], [9.318, 7.638, 8.672], [1.189, 5.362, 15.347], [1.284, 4.782, 12.125], [2.736, 9.659, 11.542], [3.265, 0.664, 11.705], [10.096, 0.921, 12.987], [8.778, 4.847, 6.503], [6.252, 9.918, 16.248], [7.301, 9.563, 7.042], [8.658, 9.953, 6.263], [0.455, 3.402, 12.393], [3.312, 7.238, 12.419], [10.303, 7.266, 7.428], [7.162, 1.588, 11.433], [10.142, 0.188, 8.358], [4.367, 7.405, 7.733], [7.157, 2.143, 9.897], [7.586, 9.566, 8.644], [0.325, 8.695, 6.774], [10.347, 1.604, 9.126], [0.586, 2.57, 6.499], [0.501, 5.984, 12.888], [6.732, 8.081, 6.64], [8.298, 9.544, 13.705], [4.352, 8.024, 10.236], [8.822, 10.216, 22.356], [5.323, 7.494, 22.555], [1.823, 8.968, 23.94], [2.101, 8.403, 19.281], [3.564, 2.572, 24.364], [0.069, 1.131, 22.834], [5.316, 4.964, 22.358], [0.069, 6.38, 22.841], [6.758, 6.98, 17.129], [5.325, 8.967, 23.945], [3.464, 6.146, 20.613], [0.233, 8.221, 17.174], [7.07, 1.13, 22.842], [10.412, 8.953, 20.38], [7.068, 2.569, 24.37], [10.357, 3.613, 20.238], [0.073, 10.263, 24.308], [1.82, 7.493, 22.553], [8.888, 0.958, 18.644], [8.766, 4.814, 20.27], [1.819, 2.244, 22.548], [9.599, 10.823, 15.547], [8.817, 3.716, 23.945], [1.674, 10.109, 20.244], [3.748, 3.539, 20.22], [1.479, 0.618, 18.472], [5.807, 5.129, 16.758], [5.177, 5.806, 18.697], [1.817, 3.715, 23.942], [7.076, 10.263, 24.318], [2.451, 2.836, 16.23], [9.483, 6.784, 14.782], [3.572, 7.824, 24.364], [5.216, 3.319, 17.422], [4.453, 5.239, 15.365], [5.389, 4.57, 20.28], [0.06, 2.067, 18.924], [3.569, 7.228, 18.702], [0.069, 2.569, 24.366], [3.57, 6.38, 22.839], [8.822, 7.494, 22.554], [1.897, 4.711, 20.218], [1.257, 4.184, 16.94], [8.819, 2.246, 22.552], [10.466, 7.507, 18.999], [7.079, 8.924, 20.528], [3.575, 10.266, 24.316], [0.074, 7.821, 24.369], [7.161, 3.747, 19.696], [8.691, 10.131, 20.203], [5.328, 10.214, 22.359], [5.32, 2.242, 22.556], [7.006, 6.12, 20.735], [8.824, 8.967, 23.942], [7.07, 6.379, 22.843], [0.232, 6.125, 20.671], [5.567, 0.891, 18.635], [3.57, 1.13, 22.838], [7.06, 5.012, 24.319], [1.826, 10.215, 22.355], [3.525, 11.009, 20.557], [5.317, 3.718, 23.944], [7.119, 0.909, 20.803], [0.097, 0.937, 20.718], [5.485, 10.271, 20.219], [8.811, 4.966, 22.361], [7.074, 7.82, 24.37], [1.817, 4.964, 22.359], [6.96, 7.418, 19.135], [0.062, 5.012, 24.315], [3.566, 5.015, 24.316], [4.254, 9.326, 14.576], [1.829, 5.809, 18.386], [8.573, 8.642, 18.636], [8.863, 6.157, 18.825], [3.939, 8.157, 16.802], [1.812, 3.253, 18.748], [6.037, 7.276, 13.83], [5.032, 8.436, 19.298], [3.807, 7.134, 14.466], [1.468, 9.871, 16.072], [10.078, 3.193, 17.289], [3.648, 1.953, 18.216], [6.111, 9.338, 12.737], [6.005, 3.363, 13.279], [7.86, 8.231, 10.996], [7.308, 4.292, 15.879], [3.716, 0.298, 16.646], [3.805, 3.074, 14.146], [7.271, 1.938, 17.075], [8.362, 8.491, 16.11], [7.669, 5.486, 13.713]]}, "run_times": ["melt and quench of 2 cells with the learned potential PET-MAD, 64 runs (164 atoms): 2,298 to 8,428 s each on 4 vCPUs (AMD EPYC, Intel Xeon).", "r²SCAN relaxation, 128 runs (164 atoms): 363 to 3,059 s each on 16 vCPUs (AMD EPYC, Intel Xeon).", "HSE06 single point, 4 runs (164 atoms): 1,008 to 1,417 s each on 16 vCPUs (AMD EPYC, Intel Xeon)."]}